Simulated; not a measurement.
{"material": "amorphous Ga₀.₈Ge₀.₂O₁.₆ on Si", "family": "amorphous insulators on silicon, germanium and other cubic channels", "design": {"channel": "Si", "host": "Ga", "guest": "Ge", "share": 0.2, "nitrogen": 0}, "what": "one periodic stack of amorphous Ga₀.₈Ge₀.₂O₁.₆ and Si(001), with two interfaces", "formula": "Ga40Ge10O96Si88", "method": "A stack is periodic, with two abrupt interfaces on Si(001), and has no native oxide, interlayer, hydrogen or fixed charge. The insulator has just enough extra anions to take the electrons of the faces' cut bonds. The insulator was melted and quenched between the faces by the learned potential PET-MAD, with every mass set to 25 u, under restraints that keep the channel whole, its back bonds free of anions, the anions apart and the film unpolarised. Then r²SCAN relaxed it for up to about eight steps at one k-point, with the channel's inner planes held, and lined up the two sides by the potentials at their atoms. The insulator's edges are medians over 6 cells of the glass alone, which PET-MAD quenched and r²SCAN relaxed. They are from PBE0 with 1/ε∞ of exact exchange, in one snapshot of PET-MAD's zero-point and 300 K vibrations. The channel's edges are HSE06's at r²SCAN's lattice, with the valence edge raised as spin–orbit coupling raises r²SCAN's. The code is our DFT code, but for the channel's lattice and spin–orbit shift and the glass's ε∞, which are VASP's.", "check_against_measurements": {"summary": "This method failed its check, against internal photoemission from one group on 12 channels and photoemission from seven groups on silicon. Between channels, a change in the insulator's conduction edge over the channel's valence edge was 0.68 eV off (root mean square), where 0.5 was allowed and predicting no change gives 0.70. A change of insulator was 0.69 eV off for electrons, against 0.64, and 0.87 for holes, against 0.92. Without silica, both were about twice as far off as predicting no change. Against internal photoemission, the conduction edges of insulators other than silica lay 0.5 eV too low on silicon, on average, and 0.5 eV too high on germanium. Barriers for holes were 0.7 eV too high on average, and Al₂O₃'s and HfO₂'s on silicon 0.9 to 2.3 eV too high. Nine of the alloy channels weren't compared, SiGe among them. The channel's gap, which the barrier for electrons subtracts, is unchecked, as are the density, the permittivity and the bonds.", "properties": {}}, "caveats": ["The potential feels no long-range field, and it sets where the ions near the interface end up, and so the interface's dipole. Melting eight pairs again in r²SCAN moved their mean barriers by up to 0.7 eV, and the standard errors leave that out.", "A stack has a gap if r²SCAN gives it over 0.3 eV at its one k-point. The others are averaged in, and the mean is unsound if they are the majority.", "By our own rule, a cell is partly crystallised if its cations' strongest Bragg peak is over half a perfect crystal's. Glassy ones have 0.15 to 0.4 of it, and some lie between.", "The hybrid's gaps of these glasses can miss those of real films by about 2 eV either way. Silica's is 9.9 eV against a measured 8.9 (Afanas'ev and Stesmans, 2000)."], "this_stack": {"electron_barrier_ev": null, "hole_barrier_ev": null, "r2scan_gap_at_one_k_point_ev": 0.141}, "mean_of_all_stacks": {"electron_barrier_ev": null, "hole_barrier_ev": null, "percent_with_a_gap": 30.0}, "partly_crystallised": false, "strongest_bragg_peak_of_the_cations": 0.174, "mean_atom_of_the_channel_faces": {"bonds_to_insulator_anions": 2.0, "bonds_to_insulator_cations": 0.0, "bonds_along_the_face": 0.0, "share_with_under_four_bonds": 0.0}, "largest_force_left_ev_angstrom": 0.375, "quench_ps": 14.4, "structure_from_learned_potential": {"lattice_angstrom": [[10.88, 0.0, 0.0], [0.0, 10.88, 0.0], [0.0, 0.0, 31.963]], "sites_fractional": [["Si", 0.0189, 0.0249, 0.4236], ["Si", 0.2307, 0.2243, 0.4234], ["Si", 0.9603, 0.4366, 0.4335], ["Si", 0.2379, 0.7486, 0.425], ["Si", 0.5513, 0.0343, 0.4331], ["Si", 0.7463, 0.2441, 0.4163], ["Si", 0.5148, 0.5125, 0.4218], ["Si", 0.7299, 0.7162, 0.4291], ["Si", 0.1161, 0.3665, 0.3845], ["Si", 0.3853, 0.117, 0.3872], ["Si", 0.1211, 0.8757, 0.3821], ["Si", 0.364, 0.6204, 0.3835], ["Si", 0.6195, 0.3736, 0.3786], ["Si", 0.8774, 0.1199, 0.3784], ["Si", 0.6321, 0.8746, 0.3882], ["Si", 0.878, 0.6088, 0.3891], ["Si", 0.9991, 0.2492, 0.3384], ["Si", 0.2541, 0.9986, 0.3417], ["Si", 0.9952, 0.7433, 0.3429], ["Si", 0.2426, 0.4946, 0.3414], ["Si", 0.4939, 0.2449, 0.34], ["Si", 0.7476, 0.9934, 0.3403], ["Si", 0.4975, 0.7518, 0.3433], ["Si", 0.7521, 0.501, 0.3405], ["Si", 0.125, 0.125, 0.2978], ["Si", 0.375, 0.375, 0.2978], ["Si", 0.125, 0.625, 0.2978], ["Si", 0.375, 0.875, 0.2978], ["Si", 0.625, 0.125, 0.2978], ["Si", 0.875, 0.375, 0.2978], ["Si", 0.625, 0.625, 0.2978], ["Si", 0.875, 0.875, 0.2978], ["Si", 0.0, 0.0, 0.2553], ["Si", 0.25, 0.25, 0.2553], ["Si", 0.0, 0.5, 0.2553], ["Si", 0.25, 0.75, 0.2553], ["Si", 0.5, 0.0, 0.2553], ["Si", 0.75, 0.25, 0.2553], ["Si", 0.5, 0.5, 0.2553], ["Si", 0.75, 0.75, 0.2553], ["Si", 0.125, 0.375, 0.2127], ["Si", 0.375, 0.125, 0.2127], ["Si", 0.125, 0.875, 0.2127], ["Si", 0.375, 0.625, 0.2127], ["Si", 0.625, 0.375, 0.2127], ["Si", 0.875, 0.125, 0.2127], ["Si", 0.625, 0.875, 0.2127], ["Si", 0.875, 0.625, 0.2127], ["Si", 0.0, 0.25, 0.1702], ["Si", 0.25, 0.0, 0.1702], ["Si", 0.0, 0.75, 0.1702], ["Si", 0.25, 0.5, 0.1702], ["Si", 0.5, 0.25, 0.1702], ["Si", 0.75, 0.0, 0.1702], ["Si", 0.5, 0.75, 0.1702], ["Si", 0.75, 0.5, 0.1702], ["Si", 0.125, 0.125, 0.1276], ["Si", 0.375, 0.375, 0.1276], ["Si", 0.125, 0.625, 0.1276], ["Si", 0.375, 0.875, 0.1276], ["Si", 0.625, 0.125, 0.1276], ["Si", 0.875, 0.375, 0.1276], ["Si", 0.625, 0.625, 0.1276], ["Si", 0.875, 0.875, 0.1276], ["Si", 0.999, 0.9979, 0.0857], ["Si", 0.2488, 0.2543, 0.0837], ["Si", 0.9959, 0.5005, 0.084], ["Si", 0.2463, 0.7545, 0.0844], ["Si", 0.4974, 0.0019, 0.0843], ["Si", 0.7464, 0.2591, 0.0843], ["Si", 0.5012, 0.498, 0.0829], ["Si", 0.7492, 0.7541, 0.0847], ["Si", 0.1175, 0.3748, 0.0402], ["Si", 0.3778, 0.1319, 0.0408], ["Si", 0.1168, 0.8749, 0.0401], ["Si", 0.3711, 0.6269, 0.0432], ["Si", 0.6299, 0.3822, 0.0358], ["Si", 0.8759, 0.1296, 0.0468], ["Si", 0.6261, 0.8803, 0.0416], ["Si", 0.8735, 0.6311, 0.0416], ["Si", 0.0072, 0.2256, 0.9985], ["Si", 0.2213, 0.0295, 0.0031], ["Si", 0.0157, 0.7249, 0.9949], ["Si", 0.2278, 0.5209, 0.001], ["Si", 0.5298, 0.2262, 0.9953], ["Si", 0.7448, 0.0244, 0.0026], ["Si", 0.5114, 0.738, 0.0016], ["Si", 0.731, 0.5451, 0.9937], ["O", 0.4269, 0.513, 0.7938], ["O", 0.703, 0.8427, 0.7236], ["O", 0.4829, 0.6767, 0.516], ["O", 0.3892, 0.9437, 0.8865], ["O", 0.6522, 0.1468, 0.4416], ["O", 0.6416, 0.1273, 0.9894], ["O", 0.229, 0.7585, 0.9129], ["O", 0.1228, 0.7729, 0.8302], ["O", 0.0969, 0.3496, 0.8935], ["O", 0.018, 0.4519, 0.4799], ["O", 0.2722, 0.9747, 0.9595], ["Ga", 0.796, 0.0014, 0.5831], ["Ga", 0.5615, 0.1458, 0.8059], ["O", 0.0628, 0.074, 0.8146], ["O", 0.0058, 0.2665, 0.6237], ["Ga", 0.6036, 0.1278, 0.6205], ["O", 0.2053, 0.6482, 0.7552], ["Ga", 0.5826, 0.729, 0.7147], ["O", 0.6001, 0.9508, 0.8313], ["Ge", 0.2373, 0.5434, 0.5699], ["O", 0.6376, 0.9845, 0.9189], ["O", 0.632, 0.0751, 0.6752], ["O", 0.3243, 0.8029, 0.6161], ["Ga", 0.7773, 0.4324, 0.8552], ["O", 0.8805, 0.692, 0.7625], ["Ga", 0.7568, 0.5809, 0.7667], ["O", 0.8435, 0.339, 0.4402], ["Ga", 0.4324, 0.8221, 0.4946], ["Ga", 0.2344, 0.8653, 0.5679], ["O", 0.8815, 0.0887, 0.878], ["O", 0.3924, 0.1583, 0.694], ["O", 0.4817, 0.4548, 0.4675], ["Ga", 0.487, 0.0464, 0.5376], ["Ga", 0.5538, 0.1663, 0.7142], ["O", 0.1823, 0.5474, 0.8684], ["O", 0.2626, 0.5558, 0.6231], ["O", 0.5162, 0.1554, 0.8629], ["O", 0.5974, 0.4396, 0.5458], ["O", 0.2895, 0.4657, 0.959], ["O", 0.9142, 0.3237, 0.8513], ["Ge", 0.2363, 0.702, 0.8618], ["Ga", 0.0472, 0.6728, 0.781], ["O", 0.1412, 0.6793, 0.4561], ["O", 0.836, 0.8904, 0.5413], ["O", 0.9351, 0.2227, 0.7712], ["O", 0.8959, 0.9848, 0.7081], ["O", 0.3268, 0.6679, 0.6899], ["Ge", 0.5365, 0.9989, 0.8791], ["O", 0.9624, 0.7529, 0.9487], ["Ge", 0.8547, 0.297, 0.6041], ["O", 0.9501, 0.6405, 0.5307], ["Ga", 0.3773, 0.2219, 0.6038], ["O", 0.1548, 0.4122, 0.6934], ["Ga", 0.0883, 0.713, 0.5078], ["Ga", 0.3247, 0.959, 0.6424], ["O", 0.3755, 0.9157, 0.5393], ["O", 0.7413, 0.4391, 0.7983], ["O", 0.8363, 0.4532, 0.7227], ["Ga", 0.5202, 0.3009, 0.8969], ["O", 0.8019, 0.8067, 0.8837], ["O", 0.7644, 0.7429, 0.4767], ["Ga", 0.3479, 0.3766, 0.8189], ["O", 0.9708, 0.5176, 0.6434], ["Ge", 0.3962, 0.6676, 0.6398], ["Ga", 0.8805, 0.8634, 0.7474], ["Ga", 0.9726, 0.9739, 0.5207], ["O", 0.7526, 0.4046, 0.6321], ["O", 0.3368, 0.8333, 0.4497], ["Ge", 0.3396, 0.8619, 0.9302], ["Ga", 0.1033, 0.414, 0.6363], ["Ga", 0.8768, 0.0969, 0.8143], ["O", 0.534, 0.7618, 0.6585], ["O", 0.6125, 0.6358, 0.9877], ["O", 0.9551, 0.0718, 0.5674], ["O", 0.479, 0.2609, 0.9496], ["O", 0.6294, 0.0495, 0.5677], ["Ga", 0.8044, 0.9626, 0.9113], ["Ga", 0.122, 0.9245, 0.7994], ["Ge", 0.8346, 0.5085, 0.6711], ["Ga", 0.9551, 0.2345, 0.8999], ["O", 0.4115, 0.199, 0.5457], ["O", 0.7944, 0.5441, 0.9482], ["Ga", 0.7897, 0.3108, 0.7609], ["Ge", 0.0408, 0.4502, 0.8492], ["O", 0.0543, 0.8374, 0.7565], ["Ga", 0.297, 0.789, 0.7372], ["Ga", 0.096, 0.143, 0.5915], ["O", 0.4555, 0.7907, 0.9577], ["Ga", 0.1012, 0.2179, 0.7831], ["O", 0.7527, 0.8968, 0.628], ["O", 0.9485, 0.9842, 0.4656], ["O", 0.1275, 0.1217, 0.4372], ["O", 0.7253, 0.1743, 0.7968], ["Ga", 0.7531, 0.9561, 0.683], ["Ge", 0.3316, 0.0535, 0.7385], ["Ga", 0.5969, 0.4378, 0.603], ["Ge", 0.4885, 0.5179, 0.5176], ["O", 0.2125, 0.1724, 0.7401], ["Ga", 0.797, 0.7284, 0.5322], ["O", 0.0204, 0.5154, 0.8], ["O", 0.3089, 0.9318, 0.699], ["O", 0.1546, 0.216, 0.5452], ["O", 0.902, 0.5491, 0.8718], ["Ga", 0.5181, 0.4224, 0.7526], ["O", 0.4581, 0.7631, 0.7544], ["O", 0.1205, 0.1313, 0.9871], ["O", 0.609, 0.5695, 0.7363], ["O", 0.5222, 0.98, 0.4818], ["O", 0.2908, 0.2868, 0.464], ["O", 0.3859, 0.7153, 0.8458], ["O", 0.3379, 0.4522, 0.538], ["O", 0.8444, 0.9276, 0.8021], ["O", 0.1241, 0.6223, 0.9878], ["Ga", 0.8638, 0.6632, 0.914], ["Ga", 0.6841, 0.7361, 0.6253], ["Ga", 0.2769, 0.286, 0.6946], ["O", 0.2787, 0.9371, 0.7757], ["O", 0.1884, 0.9985, 0.6066], ["O", 0.3747, 0.3725, 0.8763], ["O", 0.9362, 0.2568, 0.9551], ["O", 0.7512, 0.6435, 0.668], ["O", 0.7771, 0.1591, 0.614], ["O", 0.6142, 0.621, 0.4305], ["O", 0.2433, 0.2747, 0.6331], ["O", 0.1025, 0.4567, 0.5725], ["Ga", 0.2818, 0.2812, 0.519], ["O", 0.7062, 0.6712, 0.5744], ["Ga", 0.9689, 0.4666, 0.5342], ["O", 0.3796, 0.4127, 0.7165], ["O", 0.2203, 0.6863, 0.546], ["Ga", 0.487, 0.6709, 0.8032], ["O", 0.5291, 0.2864, 0.6204], ["O", 0.466, 0.2854, 0.791], ["Ga", 0.2563, 0.5327, 0.7168], ["O", 0.4332, 0.0626, 0.6164], ["O", 0.6337, 0.3061, 0.7291], ["O", 0.8583, 0.358, 0.5542], ["O", 0.1825, 0.3385, 0.8125], ["Ga", 0.7268, 0.8324, 0.8302], ["O", 0.1078, 0.8744, 0.5276], ["O", 0.4986, 0.5671, 0.6152], ["O", 0.4907, 0.064, 0.7577], ["O", 0.6586, 0.6879, 0.8104], ["O", 0.6528, 0.3903, 0.887], ["Ga", 0.2439, 0.4255, 0.9079], ["O", 0.8378, 0.9781, 0.9663]]}, "structure_after_r2scan": {"lattice_angstrom": [[10.88, 0.0, 0.0], [0.0, 10.88, 0.0], [0.0, 0.0, 31.963]], "sites_fractional": [["Si", 0.0215, 0.0201, 0.4213], ["Si", 0.2261, 0.2219, 0.4236], ["Si", 0.9626, 0.4372, 0.4342], ["Si", 0.244, 0.7482, 0.4239], ["Si", 0.5591, 0.0346, 0.4309], ["Si", 0.7514, 0.2455, 0.4166], ["Si", 0.5198, 0.5136, 0.4209], ["Si", 0.7324, 0.7163, 0.4294], ["Si", 0.1156, 0.3658, 0.3849], ["Si", 0.3874, 0.1192, 0.3889], ["Si", 0.1253, 0.8733, 0.3812], ["Si", 0.3679, 0.6187, 0.3832], ["Si", 0.6238, 0.3737, 0.3787], ["Si", 0.8795, 0.1202, 0.3783], ["Si", 0.6361, 0.8732, 0.3876], ["Si", 0.8793, 0.6076, 0.3902], ["Si", 0.9996, 0.2498, 0.3381], ["Si", 0.2564, 0.0007, 0.3417], ["Si", 0.9955, 0.7424, 0.3427], ["Si", 0.2431, 0.4942, 0.3413], ["Si", 0.495, 0.2461, 0.3404], ["Si", 0.7493, 0.9946, 0.3398], ["Si", 0.499, 0.7519, 0.3428], ["Si", 0.7539, 0.5021, 0.3404], ["Si", 0.125, 0.125, 0.2978], ["Si", 0.375, 0.375, 0.2978], ["Si", 0.125, 0.625, 0.2978], ["Si", 0.375, 0.875, 0.2978], ["Si", 0.625, 0.125, 0.2978], ["Si", 0.875, 0.375, 0.2978], ["Si", 0.625, 0.625, 0.2978], ["Si", 0.875, 0.875, 0.2978], ["Si", 0.0, 0.0, 0.2553], ["Si", 0.25, 0.25, 0.2553], ["Si", 0.0, 0.5, 0.2553], ["Si", 0.25, 0.75, 0.2553], ["Si", 0.5, 0.0, 0.2553], ["Si", 0.75, 0.25, 0.2553], ["Si", 0.5, 0.5, 0.2553], ["Si", 0.75, 0.75, 0.2553], ["Si", 0.125, 0.375, 0.2127], ["Si", 0.375, 0.125, 0.2127], ["Si", 0.125, 0.875, 0.2127], ["Si", 0.375, 0.625, 0.2127], ["Si", 0.625, 0.375, 0.2127], ["Si", 0.875, 0.125, 0.2127], ["Si", 0.625, 0.875, 0.2127], ["Si", 0.875, 0.625, 0.2127], ["Si", 0.0, 0.25, 0.1702], ["Si", 0.25, 0.0, 0.1702], ["Si", 0.0, 0.75, 0.1702], ["Si", 0.25, 0.5, 0.1702], ["Si", 0.5, 0.25, 0.1702], ["Si", 0.75, 0.0, 0.1702], ["Si", 0.5, 0.75, 0.1702], ["Si", 0.75, 0.5, 0.1702], ["Si", 0.125, 0.125, 0.1276], ["Si", 0.375, 0.375, 0.1276], ["Si", 0.125, 0.625, 0.1276], ["Si", 0.375, 0.875, 0.1276], ["Si", 0.625, 0.125, 0.1276], ["Si", 0.875, 0.375, 0.1276], ["Si", 0.625, 0.625, 0.1276], ["Si", 0.875, 0.875, 0.1276], ["Si", 0.9996, 0.9985, 0.0858], ["Si", 0.2487, 0.2554, 0.0844], ["Si", 0.9961, 0.5011, 0.0845], ["Si", 0.2467, 0.7546, 0.0846], ["Si", 0.4975, 0.0025, 0.0847], ["Si", 0.7458, 0.2604, 0.0846], ["Si", 0.5011, 0.4992, 0.0831], ["Si", 0.7486, 0.7548, 0.085], ["Si", 0.1192, 0.377, 0.0408], ["Si", 0.3792, 0.1353, 0.0419], ["Si", 0.1202, 0.8772, 0.0401], ["Si", 0.372, 0.6287, 0.0431], ["Si", 0.6307, 0.3848, 0.0358], ["Si", 0.877, 0.1326, 0.0476], ["Si", 0.6265, 0.8822, 0.0417], ["Si", 0.875, 0.6328, 0.0423], ["Si", 0.0102, 0.2284, 0.0002], ["Si", 0.2248, 0.034, 0.0045], ["Si", 0.0186, 0.7279, 0.9971], ["Si", 0.2284, 0.5231, 0.0017], ["Si", 0.5306, 0.2289, 0.9968], ["Si", 0.7456, 0.028, 0.0042], ["Si", 0.5129, 0.7399, 0.0024], ["Si", 0.7326, 0.5475, 0.9952], ["O", 0.4457, 0.5213, 0.795], ["O", 0.7162, 0.8538, 0.7234], ["O", 0.4843, 0.6814, 0.5175], ["O", 0.3975, 0.9495, 0.887], ["O", 0.6574, 0.1476, 0.442], ["O", 0.6417, 0.1293, 0.99], ["O", 0.2284, 0.779, 0.9133], ["O", 0.133, 0.7834, 0.8292], ["O", 0.0988, 0.3605, 0.8919], ["O", 0.0191, 0.455, 0.4813], ["O", 0.2852, 0.9903, 0.9604], ["Ga", 0.8076, 0.0128, 0.5823], ["Ga", 0.5733, 0.1514, 0.8066], ["O", 0.0747, 0.0833, 0.8141], ["O", 0.0243, 0.2461, 0.623], ["Ga", 0.6093, 0.1404, 0.6183], ["O", 0.212, 0.6618, 0.7527], ["Ga", 0.5914, 0.7439, 0.7167], ["O", 0.6071, 0.9636, 0.8318], ["Ge", 0.2526, 0.5468, 0.57], ["O", 0.6458, 0.9967, 0.9188], ["O", 0.6429, 0.0863, 0.6732], ["O", 0.3477, 0.8086, 0.6142], ["Ga", 0.7724, 0.4463, 0.8573], ["O", 0.8893, 0.703, 0.7647], ["Ga", 0.7666, 0.5919, 0.7675], ["O", 0.8467, 0.3381, 0.4423], ["Ga", 0.4416, 0.8251, 0.4924], ["Ga", 0.2484, 0.864, 0.5655], ["O", 0.8908, 0.1001, 0.8783], ["O", 0.4092, 0.1711, 0.696], ["O", 0.4824, 0.4516, 0.4667], ["Ga", 0.5057, 0.0469, 0.5339], ["Ga", 0.5703, 0.1734, 0.7146], ["O", 0.1776, 0.5634, 0.8726], ["O", 0.3048, 0.5635, 0.6203], ["O", 0.5215, 0.1659, 0.8632], ["O", 0.607, 0.4544, 0.5455], ["O", 0.2909, 0.469, 0.9591], ["O", 0.9095, 0.3418, 0.8547], ["Ge", 0.2394, 0.7137, 0.8639], ["Ga", 0.0575, 0.6836, 0.7812], ["O", 0.1501, 0.6762, 0.4559], ["O", 0.8466, 0.8956, 0.5424], ["O", 0.9471, 0.2371, 0.7742], ["O", 0.8998, 0.0034, 0.7114], ["O", 0.3447, 0.679, 0.6892], ["Ge", 0.5421, 0.0104, 0.8799], ["O", 0.9635, 0.7618, 0.9511], ["Ge", 0.8729, 0.314, 0.6099], ["O", 0.9609, 0.6483, 0.5327], ["Ga", 0.3716, 0.2245, 0.5982], ["O", 0.1639, 0.4274, 0.6931], ["Ga", 0.0973, 0.7163, 0.5066], ["Ga", 0.3363, 0.9623, 0.6402], ["O", 0.3865, 0.9211, 0.5374], ["O", 0.7471, 0.4511, 0.7992], ["O", 0.8466, 0.4613, 0.7245], ["Ga", 0.5191, 0.3096, 0.8988], ["O", 0.8058, 0.8181, 0.8852], ["O", 0.7713, 0.7465, 0.477], ["Ga", 0.3632, 0.3828, 0.8183], ["O", 0.956, 0.457, 0.6402], ["Ge", 0.4208, 0.6773, 0.6396], ["Ga", 0.8865, 0.8757, 0.7488], ["Ga", 0.9785, 0.9707, 0.5165], ["O", 0.7412, 0.4018, 0.6364], ["O", 0.3389, 0.836, 0.4497], ["Ge", 0.3461, 0.8731, 0.9319], ["Ga", 0.1188, 0.3914, 0.6365], ["Ga", 0.8887, 0.1068, 0.8157], ["O", 0.5527, 0.7795, 0.6603], ["O", 0.6148, 0.6392, 0.9881], ["O", 0.9687, 0.0837, 0.5593], ["O", 0.4788, 0.2619, 0.9505], ["O", 0.6389, 0.0471, 0.5691], ["Ga", 0.8127, 0.9742, 0.9127], ["Ga", 0.1333, 0.9349, 0.7984], ["Ge", 0.8288, 0.5032, 0.6721], ["Ga", 0.959, 0.2472, 0.9012], ["O", 0.4486, 0.2044, 0.5382], ["O", 0.7954, 0.5484, 0.9487], ["Ga", 0.8003, 0.3206, 0.7634], ["Ge", 0.0318, 0.4732, 0.8539], ["O", 0.0597, 0.8491, 0.7564], ["Ga", 0.3098, 0.7997, 0.7356], ["Ga", 0.1048, 0.1306, 0.5886], ["O", 0.4588, 0.7915, 0.9575], ["Ga", 0.1148, 0.2275, 0.7827], ["O", 0.7749, 0.9045, 0.6284], ["O", 0.9492, 0.9695, 0.4622], ["O", 0.1267, 0.1166, 0.4389], ["O", 0.737, 0.1838, 0.7984], ["Ga", 0.7654, 0.9686, 0.682], ["Ge", 0.3456, 0.0637, 0.737], ["Ga", 0.5997, 0.4412, 0.602], ["Ge", 0.4978, 0.5236, 0.5148], ["O", 0.2223, 0.1792, 0.7384], ["Ga", 0.8051, 0.734, 0.532], ["O", 0.0315, 0.5278, 0.8028], ["O", 0.3239, 0.9413, 0.6974], ["O", 0.2272, 0.2195, 0.5618], ["O", 0.8983, 0.5671, 0.8728], ["Ga", 0.5327, 0.4326, 0.7527], ["O", 0.4671, 0.7721, 0.7563], ["O", 0.1209, 0.132, 0.9879], ["O", 0.6235, 0.5816, 0.7346], ["O", 0.5371, 0.9749, 0.48], ["O", 0.2654, 0.2971, 0.4653], ["O", 0.39, 0.7171, 0.8481], ["O", 0.3506, 0.4549, 0.5374], ["O", 0.8519, 0.9385, 0.8036], ["O", 0.1246, 0.6239, 0.9874], ["Ga", 0.8615, 0.675, 0.9178], ["Ga", 0.7012, 0.7415, 0.6268], ["Ga", 0.2923, 0.2986, 0.6969], ["O", 0.2885, 0.947, 0.7737], ["O", 0.1942, 0.9895, 0.6057], ["O", 0.3765, 0.3818, 0.8762], ["O", 0.9418, 0.2649, 0.9562], ["O", 0.79, 0.6551, 0.667], ["O", 0.7878, 0.1722, 0.6116], ["O", 0.6144, 0.6226, 0.4353], ["O", 0.264, 0.2902, 0.6386], ["O", 0.117, 0.4617, 0.5762], ["Ga", 0.3148, 0.2834, 0.5164], ["O", 0.7155, 0.682, 0.5751], ["Ga", 0.9777, 0.4757, 0.5357], ["O", 0.3908, 0.4265, 0.7182], ["O", 0.2266, 0.6889, 0.5465], ["Ga", 0.494, 0.681, 0.8056], ["O", 0.5255, 0.2922, 0.6154], ["O", 0.4838, 0.2939, 0.7908], ["Ga", 0.2676, 0.5457, 0.715], ["O", 0.4363, 0.0736, 0.6153], ["O", 0.6487, 0.3145, 0.7295], ["O", 0.8717, 0.371, 0.5594], ["O", 0.2041, 0.3449, 0.808], ["Ga", 0.734, 0.8446, 0.8319], ["O", 0.1181, 0.8776, 0.526], ["O", 0.5438, 0.5783, 0.6273], ["O", 0.5047, 0.0704, 0.7579], ["O", 0.6653, 0.7009, 0.8113], ["O", 0.6438, 0.4079, 0.8868], ["Ga", 0.2457, 0.4345, 0.9077], ["O", 0.8413, 0.9861, 0.9675]]}, "definitions": "The barrier for holes is the channel's valence edge less the insulator's, and that for electrons is the insulator's conduction edge less the channel's. By our own rule, the glass's valence edge passes over one filled level for every 20 anions, which in oxides usually puts it 0.2 to 0.7 eV under the highest, and with nitrogen can put it further. Its conduction edge passes over up to as many empty levels that are spread over fewer than ten atoms.", "notes_on_the_results": {"why_null": "Most of this design's stacks have no gap, so charge can cross their interfaces and pin the line-up. The mean barriers are left null, as are those of each stack with no gap."}, "run_times": ["r²SCAN and HSE06 on the channel's crystal in our DFT code (8 atoms): 26 s on 16 vCPUs (Intel Xeon).", "melt, quench and vibrations of the glass with PET-MAD, 6 runs (117 atoms): 2,057 to 2,194 s each on 4 vCPUs (AMD EPYC).", "r²SCAN relaxation of the glass in our DFT code, 6 runs (117 atoms): 357 to 441 s each on 16 vCPUs (Intel Xeon).", "levels of the glass in our DFT code, once with HSE06 and twice with dielectric-dependent PBE0, 6 runs (117 atoms): 506 to 1,132 s each on 16 vCPUs (Intel Xeon).", "melt and quench of the insulator on the channel with PET-MAD, 10 runs (234 atoms): 721 to 1,698 s each on 16 vCPUs (AMD EPYC, Intel Xeon).", "r²SCAN relaxation of the stack in our DFT code, 10 runs (234 atoms): 121 to 409 s each on 16 vCPUs (AMD EPYC, Intel Xeon)."]}